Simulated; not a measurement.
{"step": "CH2CCCCH2* → CH2CC* + CH2C*", "face": "ScSi(010)", "about": "Part of a network of reactions for the thermal atomic layer deposition of ScSi on itself. The slab was cut from the crystal at rev-vdW-DF2's lattice (a = 3.975, b = 9.870, c = 3.658 Å), and is 7.6 Å thick, with its lowest 50% of atoms held and Sc and Si outermost. In rev-vdW-DF2 it had the lowest surface energy of 26 endings of 9 low-index faces that aren't polar, each in its smallest cell, at chemical potentials midway between those of the film's equilibria with its two neighbouring solids. In rev-vdW-DF2's tests of this slab with Cl, CO and an adatom, a finer k-mesh than the energies' moved an energy of adsorption by up to 0.01 eV (0.6%), a wider cell (where the site was the same) by 0.007 eV (0.3%), and more held layers by 0.02 eV (1.1%), where the percentages are of those energies' mean size. Its low work function can bring the program's warning of density in the vacuum, but 7.5 Å more vacuum moved the energies of HN(CH₃)₂, CH₃ and Br by at most 0.001 eV (0.1% of their binding).", "method": "Plane-wave PAW DFT in our DFT code. rev-vdW-DF2 made the structures and vibrations, from starts that learned potentials proposed, and r²SCAN+rVV10, optB88-vdW and RPBE are single points on those structures. optB88-vdW is close kin to rev-vdW-DF2, so their agreement shows little, and RPBE has no dispersion, so it binds large fragments too weakly. A star marks what is adsorbed. Each fragment is alone in its cell on a clean face, where a film that grows is crowded and rough. Energies are electronic, with no zero-point energy unless they say so. The slab is Sc32Si32, with its lowest 32 atoms held, in a cell of 1.16 nm² by 25 Å, with a dipole correction. Its k-mesh is 2×2 shifted for structures and 3×3 for energies, which are extrapolated from a Gaussian smearing of 0.2 eV. Each energy had a search for lower electronic states. rev-vdW-DF2's also tested for a magnet, and the other methods have spin only where it found one. Wavenumbers are with the slab held still, so by the reduced mass the stretch of a bond to one of its atoms is too low, by up to about half where that atom is much the lighter. Reactants and products are each at their lowest found, and apart, from runs that aren't among those timed here. Free molecules and solids were relaxed in rev-vdW-DF2 too, in cells and meshes of their own, and each method has one cutoff for them and the slab. Atoms count as bonded within 1.22 times the sum of their covalent radii plus 0.1 Å, and hollows of different stacking aren't told apart.", "search": "The learned potential PET-MAD began 18 scans and 40 guesses with the bonds half made, and refined the lowest, which it also tried at 24 other places. Another learned potential climbed from 32 copies of the lowest tops. DFT tried 4 of the lowest paths, and a lower one may exist. Moves between sites and conformers are taken to be faster than the step. One calculator jumped between all these structures, which is the likely cause of any warning on its trajectory's energy.", "known_errors": ["Against 15 barriers of small molecules on Ru, Rh, Ir and NiAl, derived from measurements (three are those of functionals that match molecular beams, one of them RPBE), the mean absolute error was 0.41 eV (46% of the mean size) in rev-vdW-DF2, 0.50 (55%) in r²SCAN+rVV10, 0.35 (39%) in optB88-vdW and 0.16 (18%) in RPBE. On average rev-vdW-DF2 put the 7 from the gas 0.56 eV (77%) too low, the 5 splittings on the surface 0.29 eV (31%) too low and the 3 recombinations 0.28 eV (22%) too high. In rev-vdW-DF2, 29 differences between them of over 0.2 eV (0.87 on average) were 58% off, and 86% had the right sign. So rev-vdW-DF2 missed our pass mark (0.2 eV and 25%, with differences under 50% off and 85% right in sign). RPBE met it. Trends between faces are barely tested. No measured case had a halogen, a precursor or a large ligand, or was on Mo or a silicide.", "A random 162 steps were searched again on PET-MAD alone, about three times as hard and from another seed. In rev-vdW-DF2 its top was over 0.1 eV lower (about 14% of a typical barrier) in 24, and that much higher in 11. Only 10 of the lower ones were converged saddles that lead to the products, and those were at most 0.5 eV lower.", "As a test of the program alone, VASP made r²SCAN+rVV10 single points on the same structures for 1099 steps of smaller fragments without spin. Its barriers differed from our DFT code's by a mean 0.004 eV (0.6% of their mean size), and by at most 0.03."], "outcome": "The top is a saddle that was converged on DFT's forces, with a negative curvature along its mode. DFT relaxations from its two sides gave the structures before and after it. Those could stop at 0.05 eV/Å, so either may be a shelf and no true minimum.", "top_above_the_reactants_eV": {"rev-vdW-DF2": 1.3, "r²SCAN+rVV10": 1.39, "optB88-vdW": 1.31, "RPBE": 1.46, "range": "0.16 eV, 12% of their mean size (0.09 eV without RPBE)"}, "top_above_the_free_molecule_eV": {"rev-vdW-DF2": -2.09, "r²SCAN+rVV10": -2.25, "optB88-vdW": -2.13, "RPBE": -0.76, "range": "1.49 eV, 82% of their mean size (0.16 eV without RPBE)", "signs": "agree"}, "reaction_energy_eV": {"rev-vdW-DF2": 0.34, "r²SCAN+rVV10": 0.29, "optB88-vdW": 0.31, "RPBE": 0.38, "range": "0.09 eV, 27% of their mean size (0.05 eV without RPBE)", "signs": "agree"}, "rates": {"about": "By transition-state theory, at kT/h over the highest in free energy of the top and the two sides, with no tunnelling, diffusion or count of equivalent paths. Where two fragments meet, a constant is per site, and is to be multiplied by both coverages. The adsorbate's atoms vibrate harmonically on a rigid slab, with imaginary modes and those under 50 cm⁻¹ raised to that, which understates the entropy of what is loosely bound.", "°C": [200, 300, 400], "forward": {"rev-vdW-DF2_zero_point_change_to_the_top_eV": -0.08, "rev-vdW-DF2_prefactor_over_the_top_at_300_°C_per_s": "3.7e+12", "log10_rate_constant_per_s": {"rev-vdW-DF2": [-0.5, 1.8, 3.5], "r²SCAN+rVV10": [-1.4, 1.1, 2.9], "optB88-vdW": [-0.6, 1.8, 3.4], "RPBE": [-2.1, 0.5, 2.3], "range": [1.6, 1.3, 1.2], "range_without_RPBE": [0.9, 0.7, 0.6]}}, "backward": {"rev-vdW-DF2_zero_point_change_to_the_top_eV": 0.02, "rev-vdW-DF2_prefactor_over_the_top_at_300_°C_per_s": "4.6e+12", "log10_rate_constant_per_s": {"rev-vdW-DF2": [2.2, 4.1, 5.4], "r²SCAN+rVV10": [0.7, 2.8, 4.3], "optB88-vdW": [1.8, 3.7, 5.0], "RPBE": [1.0, 3.0, 4.5], "range": [1.5, 1.3, 1.1], "range_without_RPBE": [1.5, 1.3, 1.1]}}, "from_the_gas": {"about": "Of an ideal gas that is trapped at every collision, and then either leaves or takes this step, on 15 sites a nm².", "collisions_per_site_and_s_at_10_Pa": [10000.0, 9200.0, 8500.0], "log10_chance_per_collision": {"rev-vdW-DF2": [0.0, 0.0, 0.0], "r²SCAN+rVV10": [0.0, 0.0, 0.0], "optB88-vdW": [0.0, 0.0, 0.0], "RPBE": [0.0, 0.0, -0.1], "range": [0.0, 0.0, 0.1], "range_without_RPBE": [0.0, 0.0, 0.0]}}}, "in_rev-vdW-DF2": {"apart": {"CH2CCCCH2*": "C to 1 Sc (×2); C to 2 Sc (×2); C to 4 Sc and 1 Si", "CH2C*": "C to 3 Sc and 1 Si; C to 2 Sc; H to 1 Sc", "CH2CC*": "C to 3 Sc and 1 Si; C to 2 Sc; C to 1 Sc"}, "along_the_path": {"before": {"eV_against_the_top_on_the_structures_mesh": -1.11, "parting_C4–C5_Å": 1.45, "bonded": "C to 1 Sc (×2); C to 2 Sc (×2); C to 2 Sc and 1 Si"}, "top": {"eV_against_the_top_on_the_structures_mesh": 0.0, "parting_C4–C5_Å": 2.11, "bonded": "C to 1 Sc (×2); C to 2 Sc and 1 Si (×2); C to 2 Sc"}, "after": {"eV_against_the_top_on_the_structures_mesh": -0.65, "parting_C4–C5_Å": 3.53, "bonded": "C to 2 Sc (×2); C to 4 Sc and 1 Si; C to 2 Sc and 1 Si; C to 1 Sc"}}, "at_the_top": {"bonds_to_the_slab_Å": {"C1–Sc(s)": [2.39], "C4–Sc(s)": [2.15, 2.45], "C4–Si(s)": [2.15], "C5–Si(s)": [1.95], "C5–Sc(s)": [2.21, 2.37], "C6–Sc(s)": [2.42, 2.61], "C7–Sc(s)": [2.46]}, "own_bonds_Å": {"C1–H2": 1.09, "C1–H3": 1.1, "C1–C4": 1.39, "C5–C6": 1.37, "C6–C7": 1.38, "C7–H8": 1.1, "C7–H9": 1.1}, "bader_charge_e": -2.79, "bader_charges_e": {"C1": -0.28, "H2": 0.03, "H3": -0.01, "C4": -0.82, "C5": -1.02, "C6": -0.45, "C7": -0.24, "H8": 0.0, "H9": 0.01}, "work_function_eV": {"clean": 2.93, "with_it": 3.46}, "d_band_centre_of_the_bonded_atoms_when_clean_eV": 1.38, "largest_move_of_a_slab_atom_Å": 0.38, "wavenumbers_cm-1": "292i 129 185 212 237 243 281 340 364 369 398 463 549 635 685 718 959 992 1021 1241 1394 1397 1531 2926 2963 3033 3045", "structure_Å": "C1 0.00 0.00 2.20; H2 -0.46 -0.55 3.03; H3 1.04 0.31 2.38; C4 -0.79 0.70 1.29; C5 -2.53 -0.48 1.04; C6 -2.89 -1.67 1.61; C7 -2.44 -2.73 2.37; H8 -3.16 -3.49 2.69; H9 -1.52 -2.67 2.96; Sc(s) 0.56 -0.96 0.09; Si(s) 0.30 1.73 -0.25; Sc(s) -2.39 1.54 0.13; Si(s) -2.09 -0.98 -0.79; Sc(s) -4.66 -0.95 0.13; Sc(s) -1.97 -3.60 0.13"}}, "notes": ["No barrier was sought between the gas and its adsorbed state."], "run_times": ["a search for a fragment's poses with the learned potential PET-MAD (73 atoms): 613 s on 16 vCPUs (Intel Xeon).", "a search for a step's saddles with the learned potential PET-MAD (73 atoms): 667 s on 16 vCPUs (Intel Xeon).", "rev-vdW-DF2 search for a saddle and its ends in our DFT code, with the learned potential PET-MAD choosing the steps, 2 runs (73 atoms): 382 to 904 s each on 16 vCPUs (AMD EPYC, Intel Xeon).", "rev-vdW-DF2 relaxation of a slab in our DFT code (64 atoms): 66 s on 16 vCPUs (Intel Xeon).", "rev-vdW-DF2 single point on a slab in our DFT code, with a search for lower electronic states, 3 runs (64 to 73 atoms): 26 to 242 s each on 16 vCPUs (AMD EPYC, Intel Xeon).", "r²SCAN+rVV10 single point on a slab in our DFT code, with a search for lower electronic states, 2 runs (64 to 73 atoms): 92 to 99 s each on 16 vCPUs (AMD EPYC).", "optB88-vdW single point on a slab in our DFT code, with a search for lower electronic states, 2 runs (64 to 73 atoms): 34 to 53 s each on 16 vCPUs (AMD EPYC).", "RPBE single point on a slab in our DFT code, with a search for lower electronic states, 2 runs (64 to 73 atoms): 48 to 181 s each on 16 vCPUs (Intel Xeon).", "searches for saddles and their ends with a learned potential, and not DFT (73 atoms): 20 s on one shared H100.", "rev-vdW-DF2 force constants of an adsorbate by finite differences in our DFT code, 2 runs (73 atoms): 394 to 504 s each on 16 vCPUs (AMD EPYC, Intel Xeon)."]}